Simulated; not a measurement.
{"material": "amorphous SiO₂/largely crystalline HfO₂ with an oxide layer of 75% Al and 25% Zr", "family": "dipole layers between amorphous silica and largely crystalline hafnia", "design": {"dopant": "Al", "codopant": "Zr", "share": 25}, "added_cations_1e14_per_cm2": {"Al": 5.44, "Zr": 1.81}, "method": "Learned potentials made this structure. NEP89 quenched the two films, and PET-MAD relaxed them, and then, with every mass set to 25 u, melted the middle of the stack at 5000 K, held it at 3200 K for 4.5 ps, cooled it to 1400 K in 9 ps and then to 100 K, and relaxed it. r²SCAN at 500 eV (PAW, Γ point, dipole correction) then relaxed it for up to 12 steps, towards 0.12 eV/Å. Atoms tagged 0 stayed where the potentials put them, and those tagged 2 moved as one body. The undoped stacks' and crystalline oxides' values were calculated beforehand in the DFT code, with the same PAW files. A threshold shift is the vacuum step of a blank, which is the same stack with a layer of HfO₂, less this stack's.", "check_against_measurements": "This method missed its check: for six elements, differences between mean shifts were 0.32 V off, where 0.25 was allowed and predicting no change gives 0.44. That supports a large change's direction, and not its size. The other quantities are unchecked. Measured with Al alone, in other stacks: +40 mV for each 10¹⁴/cm² (Suarez-Segovia et al., IEEE Electron Device Letters), and +0.12 V for 0.56 nm of its oxide (Zheng et al., IEEE Transactions on Electron Devices, 2022). No measured shift was compared for Zr.", "limits": "There is no silicon channel, gate metal or fixed charge, and the layer was put at the interface by hand. The potentials have no explicit long-range electrostatics. PET-MAD's energies favour large dipoles more than r²SCAN's do, so it probably exaggerates differences between layers. The slab's free faces can set its gap. The melt's height is fixed by an assumed volume for each oxide, which the added thickness mostly repeats.", "note": "This is one small glass. Its step scatters from glass to glass by 0.6 to 1.2 V, depending on the layer, so only the mean of many is a prediction. A state's shares are as the DFT code divides it among the atoms, and another division would give other shares.", "zero_of_the_shifts": "The blank only adds HfO₂ to HfO₂, which should shift nothing, yet its vacuum step lies 0.26 ± 0.05 V from that of the stack with no layer, for an unknown cause. So the zero of these shifts is unsure by about that much, and those from the blank were mostly more negative than the measured ones.", "threshold_shift_of_all_cells_V": {"mean": 0.137, "standard_error": 0.077, "cells": 126, "mean_from_the_stack_with_no_layer": 0.397}, "r2SCAN": {"vacuum_step_hafnia_less_silica_eV": -0.517, "slab_gap_eV": 3.504, "highest_filled_state_shares": {"Si": 0.0, "O": 0.94, "Hf": 0.06, "Al": 0.0, "Zr": 0.0}, "lowest_empty_state_shares": {"Si": 0.01, "O": 0.38, "Hf": 0.09, "Al": 0.03, "Zr": 0.49}, "threshold_shift_V": -0.956, "largest_force_left_eV_per_angstrom": 0.094, "dopants": {"Al": {"effective_coordination_number": 4.04, "oxygen_bond_angstrom": 1.783, "share_of_its_oxygens_on_Si": 0.47, "share_of_its_oxygens_on_Hf": 0.42}, "Zr": {"effective_coordination_number": 4.76, "oxygen_bond_angstrom": 2.031, "share_of_its_oxygens_on_Si": 0.5, "share_of_its_oxygens_on_Hf": 0.5}}, "Si_O_Si_bridges": 40, "oxygens_on_one_Si": 16, "O_O_bonds": 0}, "structure_from_the_learned_potentials": {"cell_angstrom": [10.5, 10.5, 28.0], "elements": "Si Si O O O O O Si O O Si O O O Si O O O Si O O Si Si O O O O Si O O O O Si O Si O Si O Si O O O O O Si O Si Si Si O O Si Si O O O O O O Si O O O O O Si O Si Si O Si O O O O Hf O Hf Hf Hf O O O O O O Hf Hf Hf O O O Hf Hf Hf O O O O O Hf O O O O Hf Hf O O Hf O Hf O O O Hf Hf O O O Hf Hf O O Hf O Hf Hf O Hf O Hf O O O O O O O O O O O O O O Al O O O O Al Al O O O Zr O O O Zr O Al Al Al", "tags": "000111010100000011001001000110110001111011011111100000000101101100010110222122122112112112122112112122221111222212121212121111222122111111112222111111111111111111111", "positions_angstrom": [[7.484, 8.54, 5.984], [7.099, 0.85, 5.972], [1.597, 6.34, 5.641], [6.087, 0.809, 12.156], [4.436, 5.823, 13.988], [9.245, 0.906, 11.788], [4.735, 9.194, 8.65], [2.572, 0.395, 11.697], [6.748, 2.186, 5.106], [6.85, 6.182, 19.315], [2.865, 2.581, 6.109], [6.34, 3.605, 7.216], [8.898, 7.745, 6.03], [1.711, 3.65, 5.672], [1.023, 4.974, 6.283], [5.766, 0.5, 6.872], [3.328, 6.838, 11.772], [10.342, 0.099, 17.438], [5.43, 6.338, 5.747], [4.28, 2.982, 5.469], [4.829, 4.688, 11.694], [6.027, 9.98, 8.122], [9.657, 0.68, 7.802], [9.682, 3.277, 11.066], [5.428, 6.012, 7.362], [2.886, 7.628, 7.598], [1.308, 4.886, 7.885], [3.756, 5.5, 12.569], [1.232, 6.286, 10.189], [9.919, 5.189, 6.091], [6.366, 0.288, 9.528], [10.166, 4.805, 15.374], [6.574, 5.019, 7.999], [10.076, 2.051, 8.597], [5.82, 3.424, 5.676], [1.474, 3.242, 9.803], [5.406, 0.977, 10.683], [5.276, 2.532, 10.286], [2.016, 7.407, 11.044], [6.456, 7.503, 5.318], [3.884, 0.379, 10.725], [9.768, 4.659, 9.075], [7.07, 8.876, 7.532], [9.546, 9.198, 11.436], [5.02, 4.108, 10.212], [6.333, 4.81, 9.566], [9.664, 3.412, 14.846], [6.312, 1.313, 13.718], [10.088, 0.016, 10.649], [3.097, 2.569, 7.708], [2.08, 8.963, 5.512], [1.762, 10.338, 6.343], [2.645, 7.499, 5.994], [8.332, 1.097, 6.992], [2.472, 10.2, 7.786], [7.482, 9.965, 5.172], [10.321, 6.966, 8.042], [2.463, 8.575, 9.989], [4.007, 6.961, 5.304], [10.261, 6.145, 9.474], [5.634, 0.506, 14.91], [2.395, 1.121, 5.588], [9.585, 10.223, 9.13], [3.715, 4.504, 9.319], [0.201, 0.15, 6.672], [9.241, 6.435, 6.921], [7.943, 5.784, 7.612], [10.342, 3.27, 9.635], [3.154, 8.936, 8.52], [1.146, 0.404, 10.822], [2.422, 3.817, 8.636], [5.884, 4.93, 5.02], [5.719, 4.054, 20.964], [5.722, 7.554, 20.957], [8.247, 0.561, 21.158], [8.22, 7.328, 18.492], [8.244, 7.559, 21.155], [4.463, 0.554, 22.541], [3.579, 0.39, 18.997], [9.713, 4.057, 22.553], [2.993, 7.551, 21.148], [10.356, 9.984, 14.152], [1.094, 4.196, 18.111], [0.472, 0.567, 20.96], [5.141, 0.482, 17.626], [2.014, 9.516, 19.303], [4.464, 4.052, 22.547], [3.624, 7.034, 15.555], [8.803, 0.655, 19.006], [5.753, 2.306, 22.921], [8.731, 8.034, 13.414], [0.468, 4.054, 20.97], [9.713, 7.557, 22.542], [5.921, 9.573, 16.316], [3.241, 4.556, 17.699], [3.313, 2.3, 22.976], [6.417, 8.029, 17.658], [2.139, 2.008, 19.263], [0.504, 9.309, 22.904], [8.217, 9.25, 19.289], [1.881, 9.305, 21.437], [0.471, 7.553, 20.959], [2.997, 0.557, 21.151], [3.314, 9.302, 22.962], [9.808, 2.228, 15.965], [6.175, 2.251, 17.745], [6.045, 4.568, 14.985], [0.236, 2.748, 13.669], [8.563, 5.812, 22.975], [9.716, 0.558, 22.545], [5.724, 0.564, 20.962], [1.877, 2.304, 21.45], [0.3, 7.711, 17.837], [5.752, 9.305, 22.909], [9.955, 2.359, 18.846], [7.129, 5.807, 21.446], [4.951, 7.4, 18.99], [8.244, 4.058, 21.167], [2.243, 2.919, 16.009], [3.314, 5.807, 22.973], [1.736, 8.96, 17.422], [7.132, 9.309, 21.445], [4.662, 5.344, 16.421], [8.808, 6.876, 16.549], [1.127, 1.965, 17.534], [7.722, 0.699, 17.217], [4.462, 7.552, 22.536], [1.876, 5.802, 21.449], [8.566, 9.308, 22.973], [0.149, 5.877, 17.032], [0.503, 5.809, 22.921], [7.129, 2.308, 21.452], [3.564, 8.046, 17.371], [8.442, 3.394, 13.79], [1.935, 8.315, 15.219], [2.433, 0.41, 17.203], [3.59, 5.857, 19.086], [2.103, 5.876, 16.438], [4.543, 9.236, 19.518], [7.826, 9.126, 15.58], [8.565, 2.307, 22.98], [5.752, 5.806, 22.913], [0.505, 2.304, 22.924], [2.993, 4.053, 21.164], [5.827, 2.862, 13.839], [9.485, 5.507, 18.744], [1.315, 8.961, 13.73], [4.438, 3.02, 18.195], [6.864, 3.497, 16.419], [0.918, 7.695, 12.338], [7.962, 0.755, 13.907], [10.219, 4.028, 19.313], [8.079, 7.414, 15.013], [2.703, 1.706, 12.646], [7.189, 6.022, 14.557], [5.035, 8.322, 15.148], [2.188, 2.987, 13.996], [9.234, 6.636, 10.613], [2.508, 9.666, 12.713], [2.46, 4.624, 12.985], [9.102, 0.248, 15.824], [7.344, 2.082, 19.347], [8.937, 9.957, 13.01], [9.631, 7.538, 11.982], [9.323, 2.526, 12.508]]}, "structure_after_r2SCAN": {"cell_angstrom": [10.5, 10.5, 28.0], "elements": "Si Si O O O O O Si O O Si O O O Si O O O Si O O Si Si O O O O Si O O O O Si O Si O Si O Si O O O O O Si O Si Si Si O O Si Si O O O O O O Si O O O O O Si O Si Si O Si O O O O Hf O Hf Hf Hf O O O O O O Hf Hf Hf O O O Hf Hf Hf O O O O O Hf O O O O Hf Hf O O Hf O Hf O O O Hf Hf O O O Hf Hf O O Hf O Hf Hf O Hf O Hf O O O O O O O O O O O O O O Al O O O O Al Al O O O Zr O O O Zr O Al Al Al", "tags": "000111010100000011001001000110110001111011011111100000000101101100010110222122122112112112122112112122221111222212121212121111222122111111112222111111111111111111111", "positions_angstrom": [[7.484, 8.54, 5.984], [7.099, 0.85, 5.972], [1.597, 6.34, 5.641], [6.122, 0.716, 12.104], [4.438, 5.633, 13.929], [9.24, 0.797, 11.684], [4.735, 9.194, 8.65], [2.61, 0.382, 11.668], [6.748, 2.186, 5.106], [6.954, 5.934, 19.169], [2.865, 2.581, 6.109], [6.34, 3.605, 7.216], [8.898, 7.745, 6.03], [1.711, 3.65, 5.672], [1.023, 4.974, 6.283], [5.766, 0.5, 6.872], [3.411, 6.769, 11.693], [10.442, -0.135, 17.312], [5.43, 6.338, 5.747], [4.28, 2.982, 5.469], [4.82, 4.555, 11.669], [6.027, 9.98, 8.122], [9.657, 0.68, 7.802], [9.652, 3.233, 11.06], [5.428, 6.012, 7.362], [2.886, 7.628, 7.598], [1.308, 4.886, 7.885], [3.747, 5.403, 12.503], [1.274, 6.238, 10.14], [9.919, 5.189, 6.091], [6.411, 0.256, 9.511], [10.375, 4.588, 15.202], [6.574, 5.019, 7.999], [10.076, 2.051, 8.597], [5.82, 3.424, 5.676], [1.473, 3.236, 9.806], [5.435, 0.935, 10.652], [5.323, 2.478, 10.211], [2.078, 7.339, 11.005], [6.456, 7.503, 5.318], [3.909, 0.353, 10.682], [9.777, 4.622, 9.046], [7.07, 8.876, 7.532], [9.707, 9.095, 11.371], [5.036, 4.047, 10.173], [6.338, 4.8, 9.561], [9.723, 3.215, 14.777], [6.374, 1.175, 13.67], [10.157, -0.053, 10.596], [3.097, 2.569, 7.708], [2.08, 8.963, 5.512], [1.762, 10.338, 6.343], [2.645, 7.499, 5.994], [8.332, 1.097, 6.992], [2.472, 10.2, 7.786], [7.482, 9.965, 5.172], [10.321, 6.966, 8.042], [2.476, 8.549, 9.98], [4.007, 6.961, 5.304], [10.295, 6.1, 9.444], [5.738, 0.34, 14.857], [2.395, 1.121, 5.588], [9.624, 10.179, 9.085], [3.729, 4.478, 9.297], [0.201, 0.15, 6.672], [9.241, 6.435, 6.921], [7.943, 5.784, 7.612], [10.341, 3.25, 9.647], [3.154, 8.936, 8.52], [1.196, 0.404, 10.776], [2.417, 3.809, 8.638], [5.884, 4.93, 5.02], [5.844, 3.793, 20.829], [5.847, 7.294, 20.822], [8.372, 0.3, 21.023], [8.32, 7.079, 18.344], [8.369, 7.298, 21.02], [4.588, 0.294, 22.406], [3.7, 0.131, 18.881], [9.838, 3.796, 22.418], [3.118, 7.29, 21.013], [10.422, 9.847, 14.057], [1.19, 3.963, 17.99], [0.597, 0.306, 20.824], [5.26, 0.274, 17.546], [2.123, 9.264, 19.184], [4.589, 3.792, 22.411], [3.689, 6.872, 15.48], [8.902, 0.415, 18.896], [5.878, 2.046, 22.786], [8.77, 7.93, 13.312], [0.594, 3.794, 20.835], [9.838, 7.297, 22.407], [6.015, 9.369, 16.235], [3.344, 4.341, 17.585], [3.438, 2.039, 22.84], [6.513, 7.788, 17.515], [2.277, 1.778, 19.135], [0.63, 9.048, 22.769], [8.318, 9.004, 19.136], [2.006, 9.044, 21.302], [0.596, 7.292, 20.824], [3.122, 0.297, 21.015], [3.439, 9.042, 22.827], [9.878, 2.054, 15.908], [6.299, 2.051, 17.616], [6.123, 4.417, 14.916], [0.242, 2.503, 13.578], [8.688, 5.552, 22.839], [9.841, 0.298, 22.409], [5.849, 0.304, 20.827], [2.002, 2.044, 21.314], [0.347, 7.478, 17.729], [5.878, 9.045, 22.773], [10.078, 2.104, 18.747], [7.254, 5.546, 21.311], [5.054, 7.142, 18.865], [8.37, 3.797, 21.032], [2.337, 2.724, 15.9], [3.44, 5.547, 22.837], [1.783, 8.742, 17.326], [7.257, 9.048, 21.31], [4.769, 5.193, 16.355], [8.914, 6.638, 16.381], [1.252, 1.733, 17.43], [7.817, 0.499, 17.106], [4.587, 7.291, 22.401], [2.002, 5.541, 21.314], [8.691, 9.047, 22.838], [0.245, 5.643, 16.916], [0.628, 5.548, 22.785], [7.254, 2.048, 21.316], [3.619, 7.815, 17.295], [8.471, 3.266, 13.761], [2.002, 8.143, 15.13], [2.536, 0.171, 17.088], [3.66, 5.618, 18.992], [2.19, 5.662, 16.325], [4.665, 8.98, 19.39], [7.917, 8.945, 15.488], [8.69, 2.046, 22.845], [5.878, 5.545, 22.778], [0.63, 2.043, 22.788], [3.118, 3.793, 21.029], [5.868, 2.71, 13.795], [9.572, 5.246, 18.602], [1.395, 8.863, 13.674], [4.566, 2.825, 18.034], [6.988, 3.348, 16.324], [1.008, 7.588, 12.315], [8.031, 0.622, 13.821], [10.325, 3.782, 19.19], [8.148, 7.251, 14.898], [2.766, 1.705, 12.593], [7.218, 5.892, 14.434], [5.09, 8.165, 15.047], [2.16, 2.976, 13.924], [9.261, 6.564, 10.578], [2.546, 9.644, 12.671], [2.382, 4.61, 12.851], [9.19, 0.071, 15.728], [7.454, 1.851, 19.221], [8.995, 9.824, 12.925], [9.722, 7.438, 11.935], [9.299, 2.389, 12.456]]}, "run_times": ["melt and quench of 2 cells with the learned potential PET-MAD, 64 runs (165 atoms): 2,112 to 6,407 s each on 4 vCPUs (AMD EPYC, Intel Xeon).", "r²SCAN relaxation, 128 runs (165 atoms): 99 to 1,020 s each on 16 vCPUs (AMD EPYC, Intel Xeon).", "HSE06 single point, 3 runs (165 atoms): 383 to 416 s each on 16 vCPUs (AMD EPYC)."]}